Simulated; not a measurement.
{"formula": "FeVO4", "space_group": "Cmcm", "property": "magnetic ordering temperature, exchange couplings and magnons", "method": {"name": "r²SCAN+U (U = 2.5 eV on Fe and 1 eV on V) fit to collinear orders' energies, with a classical Monte Carlo", "program": "The DFT code and UppASD 6.0.2", "known_error": "On oxides and fluorides with a U it was mostly too low, and came within a quarter of the measured ordering temperature for 7 of 9 in our first test but only 1 of 11 in a second, where it gave 0.1 to 2 times the measured one, and it was far too high for a ferromagnetic iodide."}, "notes": ["The couplings are from the energies of collinear orders, with the relaxed crystal held. 15 runs were made, in cells of up to 24 atoms. The k-meshes have 30 to 60 points.", "The magnons are from linear spin-wave theory without anisotropy.", "The Curie–Weiss temperature is much rougher than an ordering temperature, and can have the wrong sign where couplings compete.", "A coupling's neighbours are the number of such pairs that an atom of its first site has, on average.", "With the same couplings, quantum spins S would have mean-field and Curie–Weiss temperatures (S + 1)/S times as large as these classical ones.", "With a U the couplings and magnons may still be too strong. Classical spins order too low, which can hide that in the temperature.", "The remaining notes are on the crystal's structure and ground state.", "In our tests on oxides, the gap in r²SCAN with a U missed measured ones by 0.5 eV on average, and was about as often too wide as too narrow.", "r²SCAN+U can choose the wrong magnetic order, or give one to a crystal that really has none."], "structure": {"cell": {"a": 5.606, "b": 8.256, "c": 6.191}, "sites": [["Fe", "4a", 0, 0, 0], ["V", "4c", 0, 0.3573, 0.25], ["O", "8f", 0, 0.2382, 0.0341], ["O", "8g", 0.2363, 0.977, 0.25]], "relaxed_in": "r²SCAN+U (U = 2.5 eV on Fe and 1 eV on V)", "starting_structure": "a measured one from the Crystallography Open Database"}, "values": {"neel_temperature_K": 33, "mean_field_temperature_K": 86, "curie_weiss_temperature_K": -105, "model_keeps_the_order": true, "magnon_bandwidth_meV": 8.2, "fastest_magnon_speed_km_per_s": 3.4, "slowest_magnon_speed_km_per_s": 1.1, "mean_spins_with_what_they_induce_μB": {"Fe": 5.0}, "chief_couplings": [{"pair": "Fe–Fe", "distance_Å": 3.1, "neighbours": 2, "spins": "opposed", "J_meV": -10.7}, {"pair": "Fe–Fe", "distance_Å": 4.99, "neighbours": 4, "spins": "opposed", "J_meV": -0.9}, {"pair": "Fe–Fe", "distance_Å": 5.87, "neighbours": 8, "spins": "parallel", "J_meV": -0.08}, {"pair": "Fe–Fe", "distance_Å": 6.19, "neighbours": 2, "spins": "parallel", "J_meV": -0.9}, {"pair": "Fe–Fe", "distance_Å": 6.4, "neighbours": 4, "spins": "opposed", "J_meV": 0.09}]}, "measured": ["The measured magnetic order of its Fe atoms is antiferromagnetic, by magnetic measurements (quoted by Romero-Vázquez et al., Crystals, 2022).", "A real order can be non-collinear, or repeat over a longer distance than any of the few arrangements that are calculated.", "Measured on FeVO4 (P-1): Néel temperature 22 K (Mössbauer)."], "ground_state": {"method": "r²SCAN+U", "program": "dft", "energy_above_hull_meV_per_atom": 4, "magnetic_order": "antiferromagnetic"}, "notes_on_the_results": {"notes": ["They are fitted to E = −Σ J e·e over pairs of unit vectors, so a positive J favours parallel spins. There are 6 couplings, out to 6.4 Å, which take in those of longer bonds. Of the couplings, 1 is too small to tell from none, and taken as none. The fit misses the energies by 0.07 meV per spin, where those energies span 25 meV per spin.", "All of one atom's couplings add up to: Fe +22.3 meV. In such a sum each counts as positive where it favours this order. In the model, parallel spins lie 25 meV per spin above this order, with the structure held.", "In the model this order is stable against every small turn, so no spiral, canting or other order lies lower."]}, "run_times": {"this_property": ["r²SCAN+U single point, 15 runs (spin-polarised): from 9 s (12 atoms, 60 k-points) to 29 s (24 atoms, 30 k-points) on 4 vCPUs (AMD EPYC), summing to 5.6 min.", "UppASD, classical Heisenberg Monte Carlo temperature scan with the model's ground state and spin waves (4 spins and 40 couplings per cell, supercells of some thousands of spins): 25 s on 16 vCPUs (AMD EPYC).", "Together these used 29 vCPU-minutes."]}}